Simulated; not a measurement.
{"formula": "Mg6Pd5In", "space_group": "Immm", "property": "electric field gradients and quadrupole couplings", "method": {"name": "r²SCAN", "program": "our DFT code", "known_error": "In our tests on 74 crystals, 83 quadrupole couplings of various elements lay typically 10% from the measured ones, and within 25% four times in five, though small ones can be far off."}, "notes": ["The gradients are for atoms at rest. Vzz is the tensor's principal value of largest size. A coupling is the size of eQVzz/h, for the isotope's tabulated quadrupole moment Q (Stone, IAEA, INDC(NDS)-0833, 2021). A site's number counts its element's sites in the structure's order.", "Spin–orbit coupling is left out, which can move the gradients at and beside In. In our tests it moved some heavy elements' by next to nothing, and Bi's in Bi₂Se₃ by over half."], "caution": "Some of these results are doubtful; see the notes after them.", "structure": {"cell": {"a": 4.499, "b": 6.571, "c": 13.496}, "sites": [["Mg", "4g", 0, 0.2251, 0], ["Mg", "8l", 0, 0.2629, 0.3257], ["Pd", "2b", 0, 0.5, 0.5], ["Pd", "4i", 0, 0, 0.1685], ["Pd", "4j", 0.5, 0, 0.3426], ["In", "2c", 0.5, 0.5, 0]], "relaxed_in": "r²SCAN", "starting_structure": "a calculated one from the Alexandria database"}, "values": {"sites": {"Mg1": {"Vzz_1e21_V_per_m2": -0.33, "asymmetry": 0.99, "isotope": "25Mg", "quadrupole_coupling_size_MHz": 1.58, "highest_NQR_line_MHz": 0.418}, "Mg2": {"Vzz_1e21_V_per_m2": 0.39, "asymmetry": 0.14, "isotope": "25Mg", "quadrupole_coupling_size_MHz": 1.88, "highest_NQR_line_MHz": 0.562}, "Pd1": {"Vzz_1e21_V_per_m2": 3.38, "asymmetry": 0.58, "isotope": "105Pd", "quadrupole_coupling_size_MHz": 53.9, "highest_NQR_line_MHz": 15.3}, "Pd2": {"Vzz_1e21_V_per_m2": null}, "Pd3": {"Vzz_1e21_V_per_m2": -0.88, "asymmetry": 0.69, "isotope": "105Pd", "quadrupole_coupling_size_MHz": 14.0, "highest_NQR_line_MHz": 3.9}, "In": {"Vzz_1e21_V_per_m2": 2.9, "asymmetry": 0.52, "Vzz_axis": "along b", "isotope": "115In", "quadrupole_coupling_size_MHz": 54.1, "highest_NQR_line_MHz": 8.82}}}, "ground_state": {"method": "r²SCAN", "program": "our DFT code", "energy_above_hull_meV_per_atom": 15, "magnetic_order": "none"}, "notes_on_the_results": {"notes": ["In 10²¹ V/m², Vzz comes out as −0.44 (asymmetry 0.70) at Pd2. That isn't given as a value, since it changes much with the k-points.", "At In, a coarser mesh of k-points changes the gradient by 8%.", "By Löwdin's projections, In's p orbital along the axis of Vzz holds 1.08 electrons, and the two across it 1.09 each on average. These counts move charge from anions to cations, so they compare only between sites with like neighbours, and to about 0.03 electron. In our tests an imbalance of under 0.2 electron followed the gradient poorly.", "The gradient at Pd1 and Pd3 is what is left of large parts that cancel. In our repeats of gradients over 0.3 × 10²¹ V/m² that passed our other checks, our DFT code's and VASP's sizes differed by over a quarter at 3 of 36 sites of Pd and 12 of 55 of Pt.", "At Mg1, Mg2, Pd1 and Pd3, a coarser mesh of k-points may change the gradient by up to a quarter, or by 0.04 × 10²¹ V/m² where it is small.", "Where the asymmetry is near 1, Vzz's sign and axis say little."]}, "run_times": {"this_property": ["Our DFT code, r²SCAN single point with electric field gradients, 2 runs (12 atoms): 10 s (480 k-points) and 16 s (960 k-points) on 16 vCPUs (AMD EPYC).", "Our DFT code, r²SCAN single point (12 atoms, 432 k-points): 29 s on 4 vCPUs (AMD EPYC).", "Together these used 8.9 vCPU-minutes."]}}